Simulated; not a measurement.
{"formula": "ZnS2", "space_group": "Pa-3", "property": "the gap in a hybrid whose share of exact exchange follows the crystal's screening", "method": {"name": "a dielectric-dependent hybrid, starting from the crystal as relaxed in r²SCAN", "program": "dft", "run_in": "DD-r²SCANH with spin–orbit coupling", "in_general": "DD-r²SCANH is r²SCAN with a share 1/ε∞ of exact exchange at every range. Elements beyond Ni bring spin–orbit coupling, except beside some lanthanides. Zero-point motion, narrowing wide gaps by up to 1 eV, is omitted. Allowing for both, over 39 solids (Riemelmoser et al., 2026, Nat. Commun. 17, 8323) its mean error was 0.1 eV for gaps under 4.5 eV and 0.4 above. HSE06 rivals it only below 2 eV. The DFT code gives the permittivity and the levels, and our own scripts find the band edges among them.", "caveats": ["This hybrid has no fitted number, but its authors chose r²SCAN as its base by agreement with measured band gaps, and this crystal may have been among those compared."]}, "notes": ["The DFT code calculated the crystal as relaxed in r²SCAN, with no atom moved, in the dielectric-dependent hybrid DD-r²SCANH, which here is r²SCAN with 13.3% exact exchange at every range.", "That share is the inverse of the electronic permittivity, which by perturbation theory in r²SCAN is 7.52."], "values": {"band_gap_by_DD-r²SCANH_in_eV": 2.68, "excess_of_the_least_direct_gap_over_the_band_gap_by_DD-r²SCANH_in_eV": 0.25, "electronic_permittivity_by_r²SCAN": 7.52}, "structure": {"cell": {"a": 5.949}, "sites": [["Zn", "4a", 0, 0, 0], ["S", "8c", 0.3994, 0.3994, 0.3994]], "relaxed_in": "r²SCAN", "starting_structure": "a calculated one from the Materials Project"}, "notes_on_the_results": {"notes": ["Band gap in DD-r²SCANH, with spin–orbit coupling: 2.68 eV, indirect, from Γ to a point near k = (0.23, 0.23, 0.23). The least direct gap is 2.93 eV, at Γ. Without the coupling the band gap is the same. Here k is in the reciprocal axes of the conventional cell."]}, "run_times": {"this_calculation": ["r²SCAN DFPT permittivity and Born charges with their ground state (12 atoms, 5×5×5 k-mesh, further k-points of its own for the field's response): 14 s on 16 vCPUs (AMD EPYC).", "r²SCAN-based global hybrid single point with band energies (12 atoms, 54 k-points, bands at 3 k-points): 28 s on 16 vCPUs (AMD EPYC).", "r²SCAN+SOC single point with band energies (12 atoms, 32 k-points, with a search for the band edges over many further k-points): 9 s on 16 vCPUs (AMD EPYC).", "r²SCAN-based global hybrid+SOC single point with band energies (12 atoms, 54 k-points, bands at 1 k-point): 4.6 min on 16 vCPUs (Intel Xeon).", "Together these used 87 vCPU-minutes."]}}